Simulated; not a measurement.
{"formula": "BaSn3S6", "space_group": "P2_1/m", "property": "relaxed structure and formation energy", "method": {"name": "r²SCAN+rVV10", "program": "dft"}, "notes": ["A learned potential took the relaxation's first steps, and DFT finished it. No distortion of lower symmetry was looked for, except any that an order of spins or orbitals brings, so the crystal may be unstable against one.", "The values with spin–orbit coupling rest on a further run, with no atom moved. All the others leave it out.", "The hull is built from a list of measured and predicted phases of these elements, in the same method. Most of those were relaxed by a learned potential and then loosely by DFT, which in a few left the potential's cell as it was.", "A label such as Sn1 counts that element's sites, in the structure's order.", "The formation energy is relative to bcc Ba, grey Sn and orthorhombic S₈.", "Our list of phases has no other structure of this formula, so none was compared."], "caution": "Some of these results are doubtful; see the notes after them.", "values": {"formation_energy_eV_per_atom": -0.884, "energy_above_hull_meV_per_atom": 64, "cohesive_energy_eV_per_atom": 3.99, "band_gap_eV": 0.76, "gap_is_direct": false, "least_direct_gap_eV": 1.04, "density_g_per_cm3": 4.66, "volume_Å3_per_atom": 24.46, "magnetic_order": "none", "formation_energy_with_spin_orbit_eV_per_atom": -0.878, "band_gap_with_spin_orbit_eV": 0.76, "least_direct_gap_with_spin_orbit_eV": 1.04, "dimensions_of_bonding": 3, "is_polar": false, "nearest_neighbours_Å": {"Sn–S": 2.48, "Ba–S": 3.12}, "neighbours": {"Ba": "8 S at 3.12 to 3.32 Å", "Sn1 and Sn2": "6 S at 2.48 to 2.76 Å [SnS₆ octahedron, uneven bonds, angles 81 to 100°]", "Sn3": "5 S (1 at 2.63, 2 at 2.72 and 2 at 2.91 Å) [SnS₅ square pyramid]", "S1": "3 Sn (1 at 2.48 and 2 at 2.91 Å) and 2 Ba at 3.12 Å", "S2": "3 Sn (1 at 2.48 and 2 at 2.72 Å) and 1 Ba at 3.32 Å", "S3": "3 Sn (2 at 2.55 and 1 at 2.62 Å)", "S4": "3 Sn (1 at 2.51 and 2 at 2.76 Å) and 2 Ba at 3.21 Å", "S5": "3 Sn (2 at 2.60 and 1 at 2.63 Å)", "S6": "2 Sn at 2.64 Å (95° apart) and 3 Ba (2 at 3.17 and 1 at 3.27 Å)"}, "shortest_distances_of_other_pairs_Å": {"Sn–Sn": 3.81, "Ba–Ba": 3.89}, "lowest_mixture_of_other_formulas": [{"formula": "Sn2S3", "space_group": "Pnma", "share_of_atoms": 0.5, "formation_energy_eV_per_atom": -0.523, "structure_is_from": "the Materials Project"}, {"formula": "BaSnS3", "space_group": "Pnma", "share_of_atoms": 0.5, "formation_energy_eV_per_atom": -1.373, "structure_is_from": "the Materials Project"}], "energy_above_that_mixture_meV_per_atom": 64}, "structure": {"cell": {"a": 11.617, "b": 3.894, "c": 11.729, "beta": 112.77}, "sites": [["Ba", "2e", 0.1353, 0.25, 0.3906], ["Sn", "2e", 0.2324, 0.25, 0.7704], ["Sn", "2e", 0.471, 0.25, 0.3415], ["Sn", "2e", 0.8558, 0.25, 0.9909], ["S", "2e", 0.0384, 0.25, 0.8111], ["S", "2e", 0.2573, 0.25, 0.1775], ["S", "2e", 0.4464, 0.25, 0.7447], ["S", "2e", 0.6306, 0.25, 0.5591], ["S", "2e", 0.6751, 0.25, 0.0732], ["S", "2e", 0.8547, 0.25, 0.3921]], "relaxed_in": "r²SCAN+rVV10", "before_relaxation": {"source": "a calculated one from the Alexandria database", "space_group": "P2_1/m", "cell": {"a": 11.801, "b": 3.947, "c": 11.827, "beta": 112.27}, "sites": [["Ba", "2e", 0.1351, 0.25, 0.3875], ["Sn", "2e", 0.2287, 0.25, 0.7672], ["Sn", "2e", 0.4736, 0.25, 0.3422], ["Sn", "2e", 0.8513, 0.25, 0.9883], ["S", "2e", 0.0377, 0.25, 0.8137], ["S", "2e", 0.2609, 0.25, 0.1786], ["S", "2e", 0.4451, 0.25, 0.7458], ["S", "2e", 0.63, 0.25, 0.5595], ["S", "2e", 0.6779, 0.25, 0.0781], ["S", "2e", 0.8588, 0.25, 0.3946]]}}, "notes_on_the_results": {"notes": ["Through its 8 S, Ba shares faces with 2 Ba and 1 Sn, edges with 2 Ba and 4 Sn, and corners with 10 Sn. Through its 6 S, Sn1 shares edges with 3 Ba and 4 Sn, and corners with 2 Ba and 2 Sn (Sn–S–Sn 124°). Through its 6 S, Sn2 shares a face with 1 Ba, edges with 4 Sn, and corners with 4 Ba and 4 Sn (Sn–S–Sn 124 to 128°). Through its 5 S, Sn3 shares edges with 1 Ba and 4 Sn, and corners with 4 Ba and 2 Sn (Sn–S–Sn 128°).", "No moments survive from a start with parallel spins.", "The band gap is indirect, from a point near k = (0.49, 0.27, −0.04) to the zone-boundary point k = (0.5, 0, 0). The least direct gap lies at a point near k = (0.11, 0.35, 0.22). Here k is in the reciprocal axes of the conventional cell.", "At its size, the gap in r²SCAN+rVV10 is typically 20 to 40% too narrow, by our tests, and can be under half the real one."], "on_the_method": {"known_error": "On compounds with a large volume per atom in our tests, it missed measured formation enthalpies by 0.06 eV per atom and volumes by 1.7% on average. Its competing phases and elements may have used any of our builds. Put on one zero, their energies agreed within 0.13 meV per atom in nine of ten, but about one magnetic run in fifty ended in another state."}}, "run_times": {"relaxation_and_ground_state": ["The learned potential PET-MAD, first guess at the structure, which DFT may not use (20 atoms): 12 s on 4 vCPUs (AMD EPYC).", "r²SCAN+rVV10 single point, 2 runs (20 atoms): 5 s (24 k-points, spin-polarised) and 14 s (90 k-points) on 16 vCPUs (AMD EPYC).", "r²SCAN+rVV10 single point (20 atoms, 32 k-points): 24 s on 4 vCPUs (AMD EPYC).", "r²SCAN+rVV10 relaxation (20 atoms, 48 k-points, 8 steps): 24 s on 16 vCPUs (AMD EPYC).", "r²SCAN+rVV10 single point with band energies, 3 runs (20 atoms, 48 k-points): from 10 s (bands at 15 k-points) to 22 s (bands at 100 k-points) on 16 vCPUs (AMD EPYC), summing to 53 s.", "r²SCAN+rVV10+SOC single point with band energies (20 atoms, 32 k-points, bands at 15 k-points): 23 s on 16 vCPUs (AMD EPYC).", "Together these used 34 vCPU-minutes."]}}